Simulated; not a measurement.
{"formula": "NiRuF6", "space_group": "R-3", "property": "surface energy and band edges", "of": {"face": "(1 0 -1 1)", "termination": "half a plane of Ni, with F at 0.44 Å beneath it as cut"}, "method": {"name": "r²SCAN+U (U = 2.4 eV on Ni) on a slab", "program": "dft"}, "notes": ["The cut leaves half of one plane on each side, and a face that ends in a whole plane can have very different values.", "The cut breaks 12.7 Ni–F (1.98 to 2.01 Å) bonds per nm², for the two new faces together.", "With a U, the d or f electrons at a face may have several states, and no other was sought.", "The slab is bare and stoichiometric. A learned potential (PET-OMat) chose its cut and starting positions, from which r²SCAN+U relaxed it, with its middle held.", "The remaining notes are on the crystal's structure and ground state.", "r²SCAN+U can choose the wrong magnetic order, or give one to a crystal that really has none."], "caution": "The crystal's structure or ground state is in some doubt; see the notes after the results.", "structure": {"cell": {"a": 4.946, "c": 13.698}, "sites": [["Ni", "3a", 0, 0, 0], ["Ru", "3b", 0, 0, 0.5], ["F", "18f", 0.009, 0.3608, 0.2492]], "relaxed_in": "r²SCAN+U (U = 2.4 eV on Ni)", "starting_structure": "a calculated one, made by putting other elements into a structure from the Materials Project or the Crystallography Open Database and relaxing it with the learned potential PET-OMat", "slab": {"atoms": 48, "thickness_A": 12.3, "surface_cell": {"a": 5.41, "b": 8.77, "gamma": 84.6}}}, "values": {"surface_energy_J_per_m2": null, "ionisation_energy_eV": null, "electron_affinity_eV": null}, "ground_state": {"method": "r²SCAN+U", "program": "dft", "energy_above_hull_meV_per_atom": 0, "magnetic_order": "antiferromagnetic"}, "notes_on_the_results": {"notes": ["The slab, or the cell that it's set against, may not have kept the crystal's state of spins and orbitals, since the slab has under a quarter of that cell's gap. More than 3.5 Å below the face, neighbouring atoms move 0.6 Å against each other as the slab relaxes, so it may no longer be a piece of this crystal. So its figures are unreliable, and none is given as a value.", "The remaining notes are on the crystal's structure and ground state.", "In its magnetic order, a distortion strains the crystal by up to 0.8% and shifts atoms by up to 0.02 Å, which is averaged out in the structure that is given.", "The crystal has moments on Ru, which has no U, and in our tests on such compounds the gap in r²SCAN+U was typically a third of HSE06's.", "The ground state leaves out spin–orbit coupling, which is strong on Ru, and can change or remove the moments, and with them the order and any gap."], "on_the_method": {"known_error": "None applies, since it gives no value."}}, "run_times": {"this_property": ["The learned potential PET-OMat, first guess at the structure, which DFT may not use (16 atoms): 10 s on 4 vCPUs (AMD EPYC).", "The learned potential PET-OMat, screening and relaxations of candidate slabs, 4 runs: from 3.9 min (at most 96 atoms, 1 face) to 11 min (at most 96 atoms, 13 faces) on 16 vCPUs (AMD EPYC), summing to 24 min.", "r²SCAN+U relaxation in a fixed cell, 8 runs (spin-polarised, cell with vacuum): from 1.9 min (32 atoms, 25 k-points, 6 steps) to 9.6 min (80 atoms, 40 k-points, 6 steps) on 16 vCPUs (AMD EPYC), summing to 30 min.", "r²SCAN+U single point, 14 runs (spin-polarised): from 23 s (16 atoms, 180 k-points) to 16 min (80 atoms, 77 k-points, cell with vacuum) on 16 vCPUs (AMD EPYC), summing to 57 min.", "r²SCAN+U single point with band energies, 4 runs (spin-polarised): from 9 s (16 atoms, 48 k-points, bands at 1 k-point) to 20 min (80 atoms, 77 k-points, bands at 29 k-points, cell with vacuum) on 16 vCPUs (AMD EPYC), summing to 25 min.", "HSE06 single point with band energies (16 atoms, 48 k-points, bands at 3 k-points, spin-polarised): 51 s on 16 vCPUs (AMD EPYC).", "HSE06 single point, 2 runs (spin-polarised, cell with vacuum): 3.1 min (32 atoms, 12 k-points) and 12 min (48 atoms, 15 k-points) on 16 vCPUs (AMD EPYC).", "Together these used 40 vCPU-hours.", "These runs were for 4 cuts of its faces together."]}}